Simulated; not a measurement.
{"formula": "Na2MgMnO4", "space_group": "P2/m", "property": "Bader charges", "method": {"name": "r²SCAN+U (U = 1.7 eV on Mn), with Bader's analysis of the density", "program": "our DFT code", "known_error": "In our tests on over 100 crystals, our DFT code's and VASP's mean charges of an element differed by 0.01 e in the median, and by about 0.3 e at most, in perchlorates, where our DFT code's match a calculation with all the electrons."}, "notes": ["Sites are numbered by element in the order of the structure's list, and are given only where an element's atoms differ by 0.05 e or more.", "A Bader charge is not an oxidation state: in a salt it's usually smaller, and in an alloy it also counts how the atoms share the space.", "Our own script averages the atoms' charges, and gives any maximum of the density on a bond between two like atoms of a non-metal or metalloid to those atoms.", "The remaining notes are on the crystal's structure and ground state.", "In our tests on oxides, the gap in r²SCAN with a U missed measured ones by 0.5 eV on average, and was about as often too wide as too narrow.", "r²SCAN+U can choose the wrong magnetic order, or give one to a crystal that really has none."], "values": {"mean_charges_e": {"Na": 0.86, "Mg": 1.74, "Mn": 1.97, "O": -1.36}, "charges_of_unlike_sites_e": {"O1": -1.43, "O2": -1.29}, "mean_basin_volumes_Å3": {"Na": 7.5, "Mg": 4.4, "Mn": 7.0, "O": 13.6}}, "structure": {"cell": {"a": 5.162, "b": 2.962, "c": 5.553, "beta": 107.83}, "sites": [["Na", "1a", 0, 0, 0], ["Na", "1e", 0.5, 0.5, 0], ["Mg", "1f", 0, 0.5, 0.5], ["Mn", "1g", 0.5, 0, 0.5], ["O", "2m", 0.2543, 0, 0.6971], ["O", "2n", 0.2858, 0.5, 0.3039]], "relaxed_in": "r²SCAN+U (U = 1.7 eV on Mn)", "starting_structure": "a calculated one, made by putting other elements into a structure from the Materials Project or the Crystallography Open Database and relaxing it with the learned potential PET-OMat"}, "ground_state": {"method": "r²SCAN+U", "program": "our DFT code", "energy_above_hull_meV_per_atom": 0, "magnetic_order": "antiferromagnetic"}, "run_times": {"this_property": ["Our DFT code, r²SCAN+U single point with Bader charges (16 atoms, 240 k-points, spin-polarised): 22 s on 16 vCPUs (Intel Xeon)."]}}